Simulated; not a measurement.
{"formula": "Y5Ru2Sn", "space_group": "I4/mcm", "property": "Mössbauer parameters", "of": {"nucleus": "99Ru"}, "method": {"name": "r²SCAN", "program": "dft", "known_error": "In our tests its isomer shifts missed 11 measured ones by 0.06 mm/s on average, of a range of 1.9."}, "notes": ["The parameters are for atoms at rest. Velocities are for the γ ray of 89.4 keV. The coupling is eQVzz, for the excited level's tabulated quadrupole moment Q of +231 mb (Stone, IAEA, INDC(NDS)-0833, 2021).", "The hyperfine field rests on the calculated magnetic order, leaves out its orbital and dipolar parts, which can be as large, and isn't given as a value. In our tests on two oxides, with parallel spins, it was 0.9 and 2.9 times the measured one.", "The isomer shift is against Ru metal, from the density at the nucleus by a straight line that is fitted to the measured shifts of 11 sites. Four of those are complex ions, which we calculated in salts of our own choice. We haven't compared this nucleus's calculated couplings with measured ones.", "Spin–orbit coupling is left out, which can move the gradients at and beside Sn. In our tests it moved some heavy elements' by next to nothing, and Bi's in Bi₂Se₃ by over half.", "The gradients are those of the magnetic state, whose order, uneven filling of the orbitals or slight distortion can give a site a gradient or an asymmetry that the structure's symmetry forbids."], "caution": "The crystal's structure or ground state is in some doubt; see the notes after the results.", "values": {"sites": {"Ru": {"isomer_shift_mm_per_s": 0.21, "quadrupole_coupling_mm_per_s": -0.51, "Vzz_1e21_V_per_m2": -6.53, "asymmetry": 0.13, "Vzz_axis": "at right angles to c (towards a neighbouring Ru)", "contact_hyperfine_field_T": null}}}, "structure": {"cell": {"a": 7.693, "c": 13.709}, "sites": [["Y", "4c", 0, 0, 0], ["Y", "16l", 0.1601, 0.6601, 0.1336], ["Ru", "8h", 0.3611, 0.8611, 0], ["Sn", "4a", 0, 0, 0.25]], "relaxed_in": "r²SCAN", "starting_structure": "a calculated one from the Alexandria database"}, "ground_state": {"method": "r²SCAN", "program": "dft", "energy_above_hull_meV_per_atom": 22, "magnetic_order": "ferromagnetic", "kind_of_order_is_decided_in_this_method": false}, "notes_on_the_results": {"notes": ["At Ru the calculation gives a contact hyperfine field of −2.1 T, counted as positive along the crystal's net spin moment.", "By Löwdin's projections, Ru's d orbitals hold 7.62 electrons, and dxy + dx²−y² − (dxz + dyz)/2 − dz² is +0.09, with z along the axis of Vzz. These counts move charge from anions to cations, so they compare only between sites with like neighbours, and to about 0.03 electron. A positive imbalance makes Vzz more positive, but uneven p orbitals, which aren't counted, often outweigh it.", "The remaining notes are on the crystal's structure and ground state.", "The magnetic order is undecided, since the lowest states are too close to rank with confidence. DFT often gives a metal weak moments that the real one lacks, so this one's may not be real."]}, "run_times": {"this_property": ["r²SCAN single point with electric field gradients, 2 runs (16 atoms, spin-polarised): 38 s (245 k-points) and 72 s (600 k-points) on 16 vCPUs (AMD EPYC).", "r²SCAN single point (16 atoms, 245 k-points, spin-polarised): 49 s on 16 vCPUs (AMD EPYC).", "Together these used 42 vCPU-minutes."]}}